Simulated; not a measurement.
{"series": "Hf0.5Zr0.5O2 with n Ge on cation sites, in a cell of 32 formula units, as a (001) film at -2% strain", "what_changes": "the number n", "about": "These values are gathered from the members' own records, and the series may have further members that aren't given here. A pair of members is compared in the methods that have both. The methods disagree on it if two put it in opposite orders, each by more than any stated margin, and it's otherwise too close to tell if one is within that margin. Signs are counted likewise. A percentage is null where the mean size is within the margin. Agreement between methods doesn't show that they're right.", "quantities": [{"quantity": "the monoclinic (P2₁/c) phase's energy over that of the polar phase in the film's named orientation, in meV per formula unit", "methods_and_checks": ["DFT, from structures that the learned potential PET-MAD proposed. Each semilocal functional has its own relaxations, and any other method is a single point on those of r²SCAN+rVV10. A film is a bulk cell, strained from its own composition's stress-free polar phase. This phase takes its lowest orientation on that plane in r²SCAN+rVV10, while the polar one that it's set against isn't turned. The other methods mostly keep that orientation, which needn't be their lowest. The nearest checks against measurements follow, for r²SCAN+rVV10. The tetragonal phase's energy over the monoclinic's at 0 K, against the heats of that change in hot HfO2 and ZrO2: 28% too high on 2 values (mark 30%); the change is 98% off. This missed our marks. Whether the dopants with which one lab found a high remanent polarisation (Y, La, Sr, Ba, Nd, Sm and Er) favour polar over monoclinic HfO2, at 6.25%, more than those with a low one (Al, Ga, In, Mg, Co and Ni): 42 of 42 pairs go the right way. This met our marks. The order within either group wasn't tested. Which way HfO2's phases move with more Y, Sr, Ba, Mg or Ce, against experiment: 5 of 6 go the right way. This met our marks. The wrong one is Mg's."], "members": [{"member": "n = 0 (Hf16Zr16O64)", "r²SCAN+rVV10": -31.1, "r²SCAN": -46.6, "PBEsol": -46.8, "LDA": -34.3, "HSE06": -52.9}, {"member": "n = 2 (Hf15Zr15Ge2O64)", "r²SCAN+rVV10": -33.1, "r²SCAN": -44.6, "PBEsol": -48.8, "LDA": -39.6, "HSE06": -55.0}], "agreement": {"margin": 2.0, "all methods": {"on_each_member's_sign": {"agree": 2, "disagree": 0}, "on_each_pair's_order": {"agree": 0, "disagree": 0, "too_close_to_tell": 1}}, "r²SCAN against r²SCAN+rVV10": {"on_each_member's_sign": {"agree": 2, "disagree": 0}, "on_each_pair's_order": {"agree": 0, "disagree": 0, "too_close_to_tell": 1}, "mean_difference": -13.5, "mean_absolute_difference_as_percent_of_the_mean_size": 42.1, "mean_absolute_difference_in_changes_between_members_as_percent_of_their_mean_size": null}, "PBEsol against r²SCAN+rVV10": {"on_each_member's_sign": {"agree": 2, "disagree": 0}, "on_each_pair's_order": {"agree": 0, "disagree": 0, "too_close_to_tell": 1}, "mean_difference": -15.7, "mean_absolute_difference_as_percent_of_the_mean_size": 48.9, "mean_absolute_difference_in_changes_between_members_as_percent_of_their_mean_size": null}, "LDA against r²SCAN+rVV10": {"on_each_member's_sign": {"agree": 2, "disagree": 0}, "on_each_pair's_order": {"agree": 0, "disagree": 0, "too_close_to_tell": 1}, "mean_difference": -4.85, "mean_absolute_difference_as_percent_of_the_mean_size": 15.1, "mean_absolute_difference_in_changes_between_members_as_percent_of_their_mean_size": null}, "HSE06 against r²SCAN+rVV10": {"on_each_member's_sign": {"agree": 2, "disagree": 0}, "on_each_pair's_order": {"agree": 0, "disagree": 0, "too_close_to_tell": 1}, "mean_difference": -21.8, "mean_absolute_difference_as_percent_of_the_mean_size": 68.1, "mean_absolute_difference_in_changes_between_members_as_percent_of_their_mean_size": null}}}, {"quantity": "the tetragonal (P4₂/nmc) phase's energy over that of the polar phase in the film's named orientation, in meV per formula unit", "methods_and_checks": ["DFT, from structures that the learned potential PET-MAD proposed. Each semilocal functional has its own relaxations, and any other method is a single point on those of r²SCAN+rVV10. A film is a bulk cell, strained from its own composition's stress-free polar phase. This phase takes its lowest orientation on that plane in r²SCAN+rVV10, while the polar one that it's set against isn't turned. The other methods mostly keep that orientation, which needn't be their lowest. The nearest checks against measurements follow, for r²SCAN+rVV10. The tetragonal phase's energy over the monoclinic's at 0 K, against the heats of that change in hot HfO2 and ZrO2: 28% too high on 2 values (mark 30%); the change is 98% off. This missed our marks. Whether the dopants with which one lab found a high remanent polarisation (Y, La, Sr, Ba, Nd, Sm and Er) favour polar over monoclinic HfO2, at 6.25%, more than those with a low one (Al, Ga, In, Mg, Co and Ni): 42 of 42 pairs go the right way. This met our marks. The order within either group wasn't tested. Which way HfO2's phases move with more Y, Sr, Ba, Mg or Ce, against experiment: 5 of 6 go the right way. This met our marks. The wrong one is Mg's."], "members": [{"member": "n = 0 (Hf16Zr16O64)", "r²SCAN+rVV10": 46.1, "r²SCAN": 49.9, "PBEsol": 42.4, "LDA": 29.5, "HSE06": 43.1}, {"member": "n = 2 (Hf15Zr15Ge2O64)", "r²SCAN+rVV10": 1.4, "r²SCAN": 6.1, "PBEsol": 1.9, "LDA": -13.1, "HSE06": -1.8}], "agreement": {"margin": 2.0, "all methods": {"on_each_member's_sign": {"agree": 1, "disagree": 1}, "on_each_pair's_order": {"agree": 1, "disagree": 0}}, "r²SCAN against r²SCAN+rVV10": {"on_each_member's_sign": {"agree": 1, "disagree": 0, "too_close_to_tell": 1}, "on_each_pair's_order": {"agree": 1, "disagree": 0}, "mean_difference": 4.25, "mean_absolute_difference_as_percent_of_the_mean_size": 17.9, "mean_absolute_difference_in_changes_between_members_as_percent_of_their_mean_size": 2.0}, "PBEsol against r²SCAN+rVV10": {"on_each_member's_sign": {"agree": 1, "disagree": 0, "too_close_to_tell": 1}, "on_each_pair's_order": {"agree": 1, "disagree": 0}, "mean_difference": -1.6, "mean_absolute_difference_as_percent_of_the_mean_size": 8.8, "mean_absolute_difference_in_changes_between_members_as_percent_of_their_mean_size": 9.4}, "LDA against r²SCAN+rVV10": {"on_each_member's_sign": {"agree": 1, "disagree": 0, "too_close_to_tell": 1}, "on_each_pair's_order": {"agree": 1, "disagree": 0}, "mean_difference": -15.6, "mean_absolute_difference_as_percent_of_the_mean_size": 65.5, "mean_absolute_difference_in_changes_between_members_as_percent_of_their_mean_size": 4.7}, "HSE06 against r²SCAN+rVV10": {"on_each_member's_sign": {"agree": 1, "disagree": 0, "too_close_to_tell": 1}, "on_each_pair's_order": {"agree": 1, "disagree": 0}, "mean_difference": -3.1, "mean_absolute_difference_as_percent_of_the_mean_size": 13.1, "mean_absolute_difference_in_changes_between_members_as_percent_of_their_mean_size": 0.4}}}, {"quantity": "the best-oriented polar phase's energy over that of the polar phase in the film's named orientation, in meV per formula unit", "methods_and_checks": ["DFT, from structures that the learned potential PET-MAD proposed. Each semilocal functional has its own relaxations, and any other method is a single point on those of r²SCAN+rVV10. A film is a bulk cell, strained from its own composition's stress-free polar phase. This phase takes its lowest orientation on that plane in r²SCAN+rVV10, while the polar one that it's set against isn't turned. The other methods mostly keep that orientation, which needn't be their lowest. The nearest checks against measurements follow, for r²SCAN+rVV10. The tetragonal phase's energy over the monoclinic's at 0 K, against the heats of that change in hot HfO2 and ZrO2: 28% too high on 2 values (mark 30%); the change is 98% off. This missed our marks. Whether the dopants with which one lab found a high remanent polarisation (Y, La, Sr, Ba, Nd, Sm and Er) favour polar over monoclinic HfO2, at 6.25%, more than those with a low one (Al, Ga, In, Mg, Co and Ni): 42 of 42 pairs go the right way. This met our marks. The order within either group wasn't tested. Which way HfO2's phases move with more Y, Sr, Ba, Mg or Ce, against experiment: 5 of 6 go the right way. This met our marks. The wrong one is Mg's."], "members": [{"member": "n = 0 (Hf16Zr16O64)", "r²SCAN+rVV10": -23.7, "r²SCAN": -22.2, "PBEsol": -22.6, "LDA": -24.2, "HSE06": -27.1}, {"member": "n = 2 (Hf15Zr15Ge2O64)", "r²SCAN+rVV10": -9.5, "r²SCAN": -5.6, "PBEsol": -10.4, "LDA": -14.3, "HSE06": -16.1}], "agreement": {"margin": 2.0, "all methods": {"on_each_member's_sign": {"agree": 2, "disagree": 0}, "on_each_pair's_order": {"agree": 1, "disagree": 0}}, "r²SCAN against r²SCAN+rVV10": {"on_each_member's_sign": {"agree": 2, "disagree": 0}, "on_each_pair's_order": {"agree": 1, "disagree": 0}, "mean_difference": 2.7, "mean_absolute_difference_as_percent_of_the_mean_size": 16.3, "mean_absolute_difference_in_changes_between_members_as_percent_of_their_mean_size": 16.9}, "PBEsol against r²SCAN+rVV10": {"on_each_member's_sign": {"agree": 2, "disagree": 0}, "on_each_pair's_order": {"agree": 1, "disagree": 0}, "mean_difference": 0.1, "mean_absolute_difference_as_percent_of_the_mean_size": 6.0, "mean_absolute_difference_in_changes_between_members_as_percent_of_their_mean_size": 14.1}, "LDA against r²SCAN+rVV10": {"on_each_member's_sign": {"agree": 2, "disagree": 0}, "on_each_pair's_order": {"agree": 1, "disagree": 0}, "mean_difference": -2.65, "mean_absolute_difference_as_percent_of_the_mean_size": 16.0, "mean_absolute_difference_in_changes_between_members_as_percent_of_their_mean_size": 30.3}, "HSE06 against r²SCAN+rVV10": {"on_each_member's_sign": {"agree": 2, "disagree": 0}, "on_each_pair's_order": {"agree": 1, "disagree": 0}, "mean_difference": -5.0, "mean_absolute_difference_as_percent_of_the_mean_size": 30.1, "mean_absolute_difference_in_changes_between_members_as_percent_of_their_mean_size": 22.5}}}, {"quantity": "the polar phase's gap, in eV", "methods_and_checks": ["DFT, from structures that the learned potential PET-MAD proposed. Each semilocal functional has its own relaxations, and any other method is a single point on those of r²SCAN+rVV10. A film is a bulk cell, strained from its own composition's stress-free polar phase. The gap counts a defect's level. The nearest checks against measurements follow. The HSE06 gap, against a film of Hf0.5Zr0.5O2: 6% too high on 1 value (mark 10%). This met our marks."], "members": [{"member": "n = 0 (Hf16Zr16O64)", "r²SCAN+rVV10": 4.58, "r²SCAN": 4.58, "PBEsol": 4.02, "LDA": 4.03, "HSE06": 5.72}, {"member": "n = 2 (Hf15Zr15Ge2O64)", "r²SCAN+rVV10": 4.32, "r²SCAN": 4.34, "PBEsol": 3.66, "LDA": 3.68, "HSE06": 5.48}], "agreement": {"margin": 0.03, "all methods": {"on_each_member's_sign": {"agree": 2, "disagree": 0}, "on_each_pair's_order": {"agree": 1, "disagree": 0}}, "r²SCAN against r²SCAN+rVV10": {"on_each_member's_sign": {"agree": 2, "disagree": 0}, "on_each_pair's_order": {"agree": 1, "disagree": 0}, "mean_difference": 0.01, "mean_absolute_difference_as_percent_of_the_mean_size": 0.2, "mean_absolute_difference_in_changes_between_members_as_percent_of_their_mean_size": 7.7}, "PBEsol against r²SCAN+rVV10": {"on_each_member's_sign": {"agree": 2, "disagree": 0}, "on_each_pair's_order": {"agree": 1, "disagree": 0}, "mean_difference": -0.61, "mean_absolute_difference_as_percent_of_the_mean_size": 13.7, "mean_absolute_difference_in_changes_between_members_as_percent_of_their_mean_size": 38.5}, "LDA against r²SCAN+rVV10": {"on_each_member's_sign": {"agree": 2, "disagree": 0}, "on_each_pair's_order": {"agree": 1, "disagree": 0}, "mean_difference": -0.595, "mean_absolute_difference_as_percent_of_the_mean_size": 13.4, "mean_absolute_difference_in_changes_between_members_as_percent_of_their_mean_size": 34.6}, "HSE06 against r²SCAN+rVV10": {"on_each_member's_sign": {"agree": 2, "disagree": 0}, "on_each_pair's_order": {"agree": 1, "disagree": 0}, "mean_difference": 1.15, "mean_absolute_difference_as_percent_of_the_mean_size": 25.8, "mean_absolute_difference_in_changes_between_members_as_percent_of_their_mean_size": 7.7}}}, {"quantity": "the barrier to uniform reversal by the tetragonal structure, in meV per formula unit", "methods_and_checks": ["DFT, from structures that the learned potential PET-MAD proposed. Each semilocal functional has its own relaxations, and any other method is a single point on those of r²SCAN+rVV10. A film is a bulk cell, strained from its own composition's stress-free polar phase. A barrier is its top over the starting state, so it leaves out the larger climb from any lower structure on the way. Barriers have no measured values. The nearest checks against measurements follow, for r²SCAN+rVV10. The steepest slope of a uniform reversal's energy against its polarisation, on the route where it's least, against the coercive fields along c of (111) HfO2 films with Ce, Y or Zr: 7.7 times as large on 5 values (mark 50%). This missed our marks. Films switch by nuclei and moving walls."], "members": [{"member": "n = 0 (Hf16Zr16O64)", "r²SCAN+rVV10": 66.3, "r²SCAN": 65.6, "PBEsol": 61.2, "LDA": 57.0, "HSE06": 60.9}, {"member": "n = 2 (Hf15Zr15Ge2O64)", "r²SCAN+rVV10": 42.8, "r²SCAN": 41.3, "PBEsol": 40.2, "LDA": 38.7, "HSE06": 36.6}], "agreement": {"margin": 2.0, "all methods": {"on_each_member's_sign": {"agree": 2, "disagree": 0}, "on_each_pair's_order": {"agree": 1, "disagree": 0}}, "r²SCAN against r²SCAN+rVV10": {"on_each_member's_sign": {"agree": 2, "disagree": 0}, "on_each_pair's_order": {"agree": 1, "disagree": 0}, "mean_difference": -1.1, "mean_absolute_difference_as_percent_of_the_mean_size": 2.0, "mean_absolute_difference_in_changes_between_members_as_percent_of_their_mean_size": 3.4}, "PBEsol against r²SCAN+rVV10": {"on_each_member's_sign": {"agree": 2, "disagree": 0}, "on_each_pair's_order": {"agree": 1, "disagree": 0}, "mean_difference": -3.85, "mean_absolute_difference_as_percent_of_the_mean_size": 7.1, "mean_absolute_difference_in_changes_between_members_as_percent_of_their_mean_size": 10.6}, "LDA against r²SCAN+rVV10": {"on_each_member's_sign": {"agree": 2, "disagree": 0}, "on_each_pair's_order": {"agree": 1, "disagree": 0}, "mean_difference": -6.7, "mean_absolute_difference_as_percent_of_the_mean_size": 12.3, "mean_absolute_difference_in_changes_between_members_as_percent_of_their_mean_size": 22.1}, "HSE06 against r²SCAN+rVV10": {"on_each_member's_sign": {"agree": 2, "disagree": 0}, "on_each_pair's_order": {"agree": 1, "disagree": 0}, "mean_difference": -5.8, "mean_absolute_difference_as_percent_of_the_mean_size": 10.6, "mean_absolute_difference_in_changes_between_members_as_percent_of_their_mean_size": 3.4}}}, {"quantity": "the barrier to uniform reversal across the cation planes, in meV per formula unit", "methods_and_checks": ["DFT, from structures that the learned potential PET-MAD proposed. Each semilocal functional has its own relaxations, and any other method is a single point on those of r²SCAN+rVV10. A film is a bulk cell, strained from its own composition's stress-free polar phase. A barrier is its top over the starting state, so it leaves out the larger climb from any lower structure on the way. Barriers have no measured values. The nearest checks against measurements follow, for r²SCAN+rVV10. The steepest slope of a uniform reversal's energy against its polarisation, on the route where it's least, against the coercive fields along c of (111) HfO2 films with Ce, Y or Zr: 7.7 times as large on 5 values (mark 50%). This missed our marks. Films switch by nuclei and moving walls."], "members": [{"member": "n = 0 (Hf16Zr16O64)", "note": "Its own record lists a doubt. In LDA the band across the cation planes settled on another way than in r²SCAN+rVV10, so its top (129.6 meV per formula unit) isn't counted as this route's barrier.", "r²SCAN+rVV10": 143.3, "r²SCAN": 152.4, "PBEsol": 148.5, "HSE06": 170.1}, {"member": "n = 2 (Hf15Zr15Ge2O64)", "r²SCAN+rVV10": 135.2, "r²SCAN": 150.4, "PBEsol": 134.8, "LDA": 128.7, "HSE06": 165.3}], "agreement": {"margin": 2.0, "all methods": {"on_each_member's_sign": {"agree": 2, "disagree": 0}, "on_each_pair's_order": {"agree": 0, "disagree": 0, "too_close_to_tell": 1}}, "r²SCAN against r²SCAN+rVV10": {"on_each_member's_sign": {"agree": 2, "disagree": 0}, "on_each_pair's_order": {"agree": 0, "disagree": 0, "too_close_to_tell": 1}, "mean_difference": 12.2, "mean_absolute_difference_as_percent_of_the_mean_size": 8.7, "mean_absolute_difference_in_changes_between_members_as_percent_of_their_mean_size": 75.3}, "PBEsol against r²SCAN+rVV10": {"on_each_member's_sign": {"agree": 2, "disagree": 0}, "on_each_pair's_order": {"agree": 1, "disagree": 0}, "mean_difference": 2.4, "mean_absolute_difference_as_percent_of_the_mean_size": 2.0, "mean_absolute_difference_in_changes_between_members_as_percent_of_their_mean_size": 69.1}, "HSE06 against r²SCAN+rVV10": {"on_each_member's_sign": {"agree": 2, "disagree": 0}, "on_each_pair's_order": {"agree": 1, "disagree": 0}, "mean_difference": 28.5, "mean_absolute_difference_as_percent_of_the_mean_size": 20.4, "mean_absolute_difference_in_changes_between_members_as_percent_of_their_mean_size": 40.7}}}, {"quantity": "the barrier on the lowest free path found, in meV per formula unit", "methods_and_checks": ["DFT, from structures that the learned potential PET-MAD proposed. Each semilocal functional has its own relaxations, and any other method is a single point on those of r²SCAN+rVV10. A film is a bulk cell, strained from its own composition's stress-free polar phase. A barrier is its top over the starting state, so it leaves out the larger climb from any lower structure on the way. On a free path the rows of atoms needn't reverse in step, so its barrier depends on the cell's size. The main method is r²SCAN+rVV10. The other methods have only the saddle that is highest in the main one. Barriers have no measured values. The nearest checks against measurements follow, for r²SCAN+rVV10. The steepest slope of a uniform reversal's energy against its polarisation, on the route where it's least, against the coercive fields along c of (111) HfO2 films with Ce, Y or Zr: 7.7 times as large on 5 values (mark 50%). This missed our marks. Films switch by nuclei and moving walls."], "members": [{"member": "n = 0 (Hf16Zr16O64)", "note": "Its own record lists a doubt. In PET-MAD the free path passes through a structure 44 meV per formula unit below both polar states. The barrier that is given counts from the start, and the climb out of that structure is larger.", "r²SCAN+rVV10": 30.4, "r²SCAN": 30.1, "PBEsol": 28.1, "LDA": 31.6, "HSE06": 33.0}, {"member": "n = 2 (Hf15Zr15Ge2O64)", "r²SCAN+rVV10": 19.7, "r²SCAN": 19.3, "PBEsol": 19.8, "LDA": 16.2, "HSE06": 15.4}], "agreement": {"margin": 2.0, "all methods": {"on_each_member's_sign": {"agree": 2, "disagree": 0}, "on_each_pair's_order": {"agree": 1, "disagree": 0}}, "r²SCAN against r²SCAN+rVV10": {"on_each_member's_sign": {"agree": 2, "disagree": 0}, "on_each_pair's_order": {"agree": 1, "disagree": 0}, "mean_difference": -0.35, "mean_absolute_difference_as_percent_of_the_mean_size": 1.4, "mean_absolute_difference_in_changes_between_members_as_percent_of_their_mean_size": 0.9}, "PBEsol against r²SCAN+rVV10": {"on_each_member's_sign": {"agree": 2, "disagree": 0}, "on_each_pair's_order": {"agree": 1, "disagree": 0}, "mean_difference": -1.1, "mean_absolute_difference_as_percent_of_the_mean_size": 4.8, "mean_absolute_difference_in_changes_between_members_as_percent_of_their_mean_size": 22.4}, "LDA against r²SCAN+rVV10": {"on_each_member's_sign": {"agree": 2, "disagree": 0}, "on_each_pair's_order": {"agree": 1, "disagree": 0}, "mean_difference": -1.15, "mean_absolute_difference_as_percent_of_the_mean_size": 9.4, "mean_absolute_difference_in_changes_between_members_as_percent_of_their_mean_size": 43.9}, "HSE06 against r²SCAN+rVV10": {"on_each_member's_sign": {"agree": 2, "disagree": 0}, "on_each_pair's_order": {"agree": 1, "disagree": 0}, "mean_difference": -0.85, "mean_absolute_difference_as_percent_of_the_mean_size": 13.8, "mean_absolute_difference_in_changes_between_members_as_percent_of_their_mean_size": 64.5}}}, {"quantity": "the polarisation that reverses by the tetragonal structure, in μC/cm²", "methods_and_checks": ["DFT, from structures that the learned potential PET-MAD proposed. Each semilocal functional has its own relaxations, and any other method is a single point on those of r²SCAN+rVV10. A film is a bulk cell, strained from its own composition's stress-free polar phase. The nearest checks against measurements follow, for r²SCAN+rVV10. The polarisation by the tetragonal route, against spontaneous ones inferred from Y-doped HfO2 films: 12% off on 3 values (mark 20%). This met our marks. That polarisation, against √3 times the remanent one of (111) HfO2 films with Ce, Y or Zr: 2.1 times as large on 5 values (mark 20%); the changes are 46% off; 2 of 2 go the right way. This missed our marks. A remanent value counts only the part of a film that is polar and switches."], "members": [{"member": "n = 0 (Hf16Zr16O64)", "r²SCAN+rVV10": 60.5, "r²SCAN": 58.9, "PBEsol": 60.7, "LDA": 62.1}, {"member": "n = 2 (Hf15Zr15Ge2O64)", "r²SCAN+rVV10": 52.7, "r²SCAN": 50.6, "PBEsol": 53.6, "LDA": 55.6}], "agreement": {"margin": 0.3, "all methods": {"on_each_member's_sign": {"agree": 2, "disagree": 0}, "on_each_pair's_order": {"agree": 1, "disagree": 0}}, "r²SCAN against r²SCAN+rVV10": {"on_each_member's_sign": {"agree": 2, "disagree": 0}, "on_each_pair's_order": {"agree": 1, "disagree": 0}, "mean_difference": -1.85, "mean_absolute_difference_as_percent_of_the_mean_size": 3.3, "mean_absolute_difference_in_changes_between_members_as_percent_of_their_mean_size": 6.4}, "PBEsol against r²SCAN+rVV10": {"on_each_member's_sign": {"agree": 2, "disagree": 0}, "on_each_pair's_order": {"agree": 1, "disagree": 0}, "mean_difference": 0.55, "mean_absolute_difference_as_percent_of_the_mean_size": 1.0, "mean_absolute_difference_in_changes_between_members_as_percent_of_their_mean_size": 9.0}, "LDA against r²SCAN+rVV10": {"on_each_member's_sign": {"agree": 2, "disagree": 0}, "on_each_pair's_order": {"agree": 1, "disagree": 0}, "mean_difference": 2.25, "mean_absolute_difference_as_percent_of_the_mean_size": 4.0, "mean_absolute_difference_in_changes_between_members_as_percent_of_their_mean_size": 16.7}}}, {"quantity": "the polarisation that reverses across the cation planes, in μC/cm²", "methods_and_checks": ["DFT, from structures that the learned potential PET-MAD proposed. Each semilocal functional has its own relaxations, and any other method is a single point on those of r²SCAN+rVV10. A film is a bulk cell, strained from its own composition's stress-free polar phase. The nearest checks against measurements follow, for r²SCAN+rVV10. The polarisation by the tetragonal route, against spontaneous ones inferred from Y-doped HfO2 films: 12% off on 3 values (mark 20%). This met our marks. That polarisation, against √3 times the remanent one of (111) HfO2 films with Ce, Y or Zr: 2.1 times as large on 5 values (mark 20%); the changes are 46% off; 2 of 2 go the right way. This missed our marks. A remanent value counts only the part of a film that is polar and switches."], "members": [{"member": "n = 0 (Hf16Zr16O64)", "r²SCAN+rVV10": 65.6, "r²SCAN": 66.6, "PBEsol": 65.7, "LDA": 66.3}, {"member": "n = 2 (Hf15Zr15Ge2O64)", "r²SCAN+rVV10": 74.1, "r²SCAN": 75.5, "PBEsol": 73.5, "LDA": 73.7}], "agreement": {"margin": 0.3, "all methods": {"on_each_member's_sign": {"agree": 2, "disagree": 0}, "on_each_pair's_order": {"agree": 1, "disagree": 0}}, "r²SCAN against r²SCAN+rVV10": {"on_each_member's_sign": {"agree": 2, "disagree": 0}, "on_each_pair's_order": {"agree": 1, "disagree": 0}, "mean_difference": 1.2, "mean_absolute_difference_as_percent_of_the_mean_size": 1.7, "mean_absolute_difference_in_changes_between_members_as_percent_of_their_mean_size": 4.7}, "PBEsol against r²SCAN+rVV10": {"on_each_member's_sign": {"agree": 2, "disagree": 0}, "on_each_pair's_order": {"agree": 1, "disagree": 0}, "mean_difference": -0.25, "mean_absolute_difference_as_percent_of_the_mean_size": 0.5, "mean_absolute_difference_in_changes_between_members_as_percent_of_their_mean_size": 8.2}, "LDA against r²SCAN+rVV10": {"on_each_member's_sign": {"agree": 2, "disagree": 0}, "on_each_pair's_order": {"agree": 1, "disagree": 0}, "mean_difference": 0.15, "mean_absolute_difference_as_percent_of_the_mean_size": 0.8, "mean_absolute_difference_in_changes_between_members_as_percent_of_their_mean_size": 12.9}}}]}